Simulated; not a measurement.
{"formula": "Rb3SiH7", "space_group": "P4/mbm", "property": "relaxed structure and formation energy", "method": {"name": "r²SCAN", "program": "dft", "known_error": "On compounds other than oxides and halides in our tests, it missed measured formation enthalpies by 0.06 eV per atom and volumes by 1.6% on average. Its competing phases and elements may have used any of our builds. Put on one zero, their energies agreed within 0.13 meV per atom in nine of ten, but about one magnetic run in fifty ended in another state."}, "notes": ["A learned potential took the relaxation's first steps, and DFT finished it. No distortion of lower symmetry was looked for, except any that an order of spins or orbitals brings, so the crystal may be unstable against one.", "The hull is built from a list of measured and predicted phases of these elements, in the same method. Most of those were relaxed by a learned potential and then loosely by DFT, which in a few left the potential's cell as it was.", "The formation energy leaves out zero-point energy, which matters with so much hydrogen.", "A label such as Rb1 counts that element's sites, in the structure's order.", "The formation energy is relative to bcc Rb, diamond Si and H₂ molecules.", "Our list of phases has no other structure of this formula, so none was compared.", "The gap in r²SCAN is typically 20 to 30% too narrow, by our tests."], "values": {"formation_energy_eV_per_atom": -0.248, "energy_above_hull_meV_per_atom": 10, "cohesive_energy_eV_per_atom": 2.36, "band_gap_eV": 3.24, "gap_is_direct": false, "least_direct_gap_eV": 3.55, "density_g_per_cm3": 2.77, "volume_Å3_per_atom": 15.87, "magnetic_order": "none", "dimensions_of_bonding": 3, "is_polar": false, "nearest_neighbours_Å": {"Si–H": 1.6, "Rb–H": 2.86}, "neighbours": {"Rb1": "6 H (2 at 2.89 and 4 at 2.98 Å) [RbH₆ octahedron]", "Rb2": "10 H (6 at 2.86, 2 at 2.91 and 2 at 2.97 Å)", "Si": "6 H (2 at 1.60 and 4 at 1.61 Å) [SiH₆ octahedron]", "H1": "6 Rb (4 at 2.86 and 2 at 2.89 Å)", "H2": "1 Si at 1.60 Å and 4 Rb (2 at 2.91 and 2 at 2.98 Å)", "H3": "1 Si at 1.61 Å and 3 Rb (2 at 2.86 and 1 at 2.97 Å)"}, "shortest_distances_of_other_pairs_Å": {"Rb–Si": 3.49, "Rb–Rb": 3.93}, "lowest_mixture_of_other_formulas": [{"formula": "Rb2SiH6", "space_group": "Fm-3m", "share_of_atoms": 0.818, "formation_energy_eV_per_atom": -0.258, "structure_is_from": "our own calculations"}, {"formula": "RbH", "space_group": "Fm-3m", "share_of_atoms": 0.182, "formation_energy_eV_per_atom": -0.257, "structure_is_from": "the Materials Project"}], "energy_above_that_mixture_meV_per_atom": 10}, "structure": {"cell": {"a": 7.776, "c": 5.773}, "sites": [["Rb", "2a", 0, 0, 0], ["Rb", "4h", 0.1785, 0.6785, 0.5], ["Si", "2d", 0, 0.5, 0], ["H", "2b", 0, 0, 0.5], ["H", "4g", 0.1456, 0.6456, 0], ["H", "8k", 0.397, 0.897, 0.1991]], "relaxed_in": "r²SCAN", "before_relaxation": {"source": "a calculated one from the Alexandria database", "space_group": "P4/mbm", "cell": {"a": 7.757, "c": 5.746}, "sites": [["Rb", "2a", 0, 0, 0], ["Rb", "4h", 0.1792, 0.6792, 0.5], ["Si", "2d", 0, 0.5, 0], ["H", "2b", 0, 0, 0.5], ["H", "4g", 0.1468, 0.6468, 0], ["H", "8k", 0.3962, 0.8962, 0.2008]]}}, "notes_on_the_results": {"notes": ["The relaxed crystal is itself among the listed phases, one from Alexandria.", "No moments survive from a start with parallel spins.", "The band gap is indirect, from Z to Γ. The least direct gap lies at Z."]}, "run_times": {"relaxation_and_ground_state": ["The learned potential PET-MAD, first guess at the structure, which DFT may not use (22 atoms): 17 s on 4 vCPUs (Intel Xeon).", "r²SCAN single point, 2 runs (22 atoms): 11 s (175 k-points) and 14 s (36 k-points, spin-polarised) on 4 vCPUs (Intel Xeon).", "r²SCAN relaxation (22 atoms, 36 k-points, 6 steps): 12 s on 4 vCPUs (Intel Xeon).", "r²SCAN single point with band energies (22 atoms, 36 k-points, bands at 39 k-points): 6 s on 16 vCPUs (AMD EPYC).", "r²SCAN single point with band energies (22 atoms, 36 k-points, bands at 11 k-points): 13 s on 4 vCPUs (Intel Xeon).", "Together these used 6.1 vCPU-minutes."]}}